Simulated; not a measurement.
{"formula": "HgCd2S3", "space_group": "Cc", "property": "point defect", "of": {"defect": "N on S's site", "site": ["S", "4a", 0.3739, 0.2483, 0.6266]}, "method": {"name": "HSE06 supercell at one k-point, with the atoms held where r²SCAN+rVV10 left them after a search in PBEsol, and corrected for its size", "program": "VASP 6.6.1, with our DFT code for the band gap and the permittivities, and pydefect 0.10.1 for the correction", "known_error": "Only two deep acceptors' levels were checked, which were 0.06 and 0.13 eV deeper than measured."}, "notes": ["Charges from +3 to −1 were calculated, in a supercell of 48 atoms whose images lie 11.0 Å apart. There, at one mean-value k-point, away from Γ, VASP relaxed 18 defect structures with PBEsol, and then, with r²SCAN+rVV10, the best at each charge that the defect held. A relaxation stops, often at its first step in the second functional, once it is predicted to gain under 4 meV more in the first or 8 meV in the second, and that gain is counted. One that runs out of steps may have up to 50 meV left. The size correction (after Kumagai and Oba) uses a static permittivity of 11.8 to 12.6 by axis. Of three sites it is on the one that is lowest at a charge of −1, by 0.01 and 0.01 eV in PBEsol. Its other charges were started only there, and on another site its levels may differ.", "VASP then ran HSE06 on six of the defect's structures and on the perfect cell, with the atoms held. Those are the states that were stable in r²SCAN or might become so, and the hybrid hasn't tested any other charge. The valence-band top is the perfect cell's highest level, moved by r²SCAN's step from its k-point to the true top, and the gap of 1.5 eV is HSE06's by our DFT code. These values leave out spin–orbit coupling, which hardly changes the ground state's gap.", "Each charge's spin was chosen in PBEsol, at a k-point that splits degenerate levels, so a higher one may be the true one. Only the nearest neighbours are listed, so longer bonds may be left out.", "The remaining notes are on the crystal's structure and ground state.", "Without spin–orbit coupling, a narrow gap in r²SCAN+rVV10 of a compound of Sb, Te, Hg or Tl can be too wide as well as too narrow."], "caution": "Some of these results are doubtful; see the notes after them.", "values": {"host_band_gap_eV": 1.52, "stable_charges": null, "transition_levels": [{"charges": "+3/+2", "above_valence_band_eV": 0.35, "below_conduction_band_eV": 1.17}, {"charges": "+2/-1", "above_valence_band_eV": null, "below_conduction_band_eV": null}]}, "structure": {"cell": {"a": 7.182, "b": 12.436, "c": 7.188, "beta": 109.53}, "sites": [["Hg", "4a", 0, 0.0841, 0], ["Cd", "4a", 0.0001, 0.25, 0.5002], ["Cd", "4a", 0.4985, 0.0829, 0.5002], ["S", "4a", 0.3729, 0.4159, 0.123], ["S", "4a", 0.3739, 0.2483, 0.6266], ["S", "4a", 0.3774, 0.0837, 0.1266]], "relaxed_in": "r²SCAN+rVV10", "starting_structure": "a calculated one from the Alexandria database"}, "ground_state": {"method": "r²SCAN+rVV10", "program": "our DFT code", "energy_above_hull_meV_per_atom": 18, "magnetic_order": "none"}, "notes_on_the_results": {"notes": ["The study in r²SCAN has these doubts. The closed shell at a charge of +1 came out unstable beside a stable open one, from whose structure it wasn't started. So a lower form or spin of it may have been missed, and its energy and levels aren't settled. That charge may be the lowest in mid-gap, so the energy there isn't settled. The hybrid ran only on its structures, so a level beside a charge of +1 isn't settled here either.", "As the Fermi level rises through the gap, the defect's charge seems to go from +3 to +2, then −1. (+3/+2) lies 0.35 eV above the valence-band top and 1.17 eV below the conduction-band bottom. (+2/−1) isn't settled, and came out 0.55 eV above the valence-band top and 0.97 eV below the conduction-band bottom. It takes more than one electron at once (negative U), and there the charge +1 lies 0.17 eV higher and 0 lies 0.27 eV higher.", "Counting from the valence-band top, the study from r²SCAN+rVV10's energies, in the same gap, has (+3/+2) at 0.28 eV; (+2/−1) at 0.38 eV. Not all of that study's levels are settled.", "At a charge of −1, it has 1 Hg at 2.16 Å and 3 Cd at 2.17 Å, where S had 3 Cd at 2.53 Å and 1 Hg at 2.56 Å. At a charge of +2, with one unpaired electron and 74% of the atoms' spin on one N, it has 1 S at 1.64 Å and 2 Cd at 2.26 Å, where S had 3 Cd at 2.53 Å and 1 Hg at 2.56 Å (of which 1 Hg is now 4.48 Å away and 1 Cd is now 3.07 Å away), and lies 1.3 Å off the site, and one S atom has moved 1.6 Å towards the defect's site. At a charge of +3, with two unpaired electrons and 86% of the atoms' spin on one N and one S, it has 1 S at 1.57 Å and 2 Cd at 2.34 Å, where S had 3 Cd at 2.53 Å and 1 Hg at 2.56 Å (of which 1 Hg is now 4.08 Å away and 1 Cd is now 3.27 Å away), and lies 1.0 Å off the site, and one S atom has moved 1.9 Å towards the defect's site.", "At a charge of +3, HSE06 leaves a force of 0.9 eV/Å, net of any in the perfect cell, on an atom, so that state might gain up to some tenths of an eV by relaxing."]}, "run_times": {"this_property": ["Our DFT code, r²SCAN single point, 2 runs (12 atoms): 10 s (32 k-points) and 32 s (135 k-points) on 4 vCPUs (AMD EPYC).", "Our DFT code, r²SCAN single point with band energies (12 atoms, 84 k-points, bands at 150 k-points): 22 s on 16 vCPUs (AMD EPYC).", "Our DFT code, r²SCAN single point with band energies, 2 runs (12 atoms): 18 s (4×4×4 k-mesh, bands at 4 k-points) and 33 s (84 k-points, bands at 5 k-points) on 4 vCPUs (AMD EPYC).", "Our DFT code, HSE06 single point (12 atoms, 63 k-points): 2.4 min on 16 vCPUs (AMD EPYC).", "Our DFT code, r²SCAN DFPT Γ-point phonons, permittivity and Born charges with their ground state (12 atoms, 84 k-points, 288-point k-mesh for the density and further k-points of its own for the field's response): 5.0 min on 16 vCPUs (AMD EPYC).", "pydefect, finite-size charge corrections, 26 runs: 2 to 3 s each on 4 vCPUs, summing to 56 s.", "Its runs, timed or not, include those on the perfect crystal, and the semilocal search for the defect's structures."]}}